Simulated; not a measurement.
{"formula": "Sc4NiGa", "space_group": "C2/c", "property": "electric field gradients and quadrupole couplings", "method": {"name": "r²SCAN", "program": "our DFT code", "known_error": "In our tests on 74 crystals, none a known magnet or with a U, 83 quadrupole couplings lay typically 10% from the measured ones, but small ones can be far off, and in four salts with nearly degenerate d orbitals Fe's Mössbauer splittings were mostly 1.6 to 3 times too large."}, "notes": ["The gradients are for atoms at rest. Vzz is the tensor's principal value of largest size. A coupling is the size of eQVzz/h, for the isotope's tabulated quadrupole moment Q (Stone, IAEA, INDC(NDS)-0833, 2021). A site's number counts its element's sites in the structure's order.", "The gradient at Ni is less sure than the known error says. In our repeats of gradients over 0.3 × 10²¹ V/m² that passed our other checks, our DFT code's and VASP's sizes differed by over a quarter at 17 of 48 sites of Ni and 12 of 44 of Ir, against 4% of all others.", "The gradients are those of the magnetic state, whose order, uneven filling of the orbitals or slight distortion can give a site a gradient or an asymmetry that the structure's symmetry forbids. Where it makes a site's atoms differ, the largest is given. An NQR line leaves out the hyperfine field of that order, which would split it."], "caution": "Some of these results are doubtful; see the notes after them.", "values": {"sites": {"Sc1": {"Vzz_1e21_V_per_m2": -3.02, "asymmetry": 0.42, "isotope": "45Sc", "quadrupole_coupling_size_MHz": 16.0, "highest_NQR_line_MHz": 3.38}, "Sc2": {"Vzz_1e21_V_per_m2": -2.39, "asymmetry": 0.67, "isotope": "45Sc", "quadrupole_coupling_size_MHz": 12.7, "highest_NQR_line_MHz": 2.6}, "Ni": {"Vzz_1e21_V_per_m2": -2.26, "asymmetry": 0.51, "isotope": "61Ni", "quadrupole_coupling_size_MHz": 8.85, "highest_NQR_line_MHz": 4.61}, "Ga": {"Vzz_1e21_V_per_m2": 7.48, "asymmetry": 0.46, "Vzz_axis": "at 72° to its shortest bond (to Sc)", "isotope": "69Ga", "quadrupole_coupling_size_MHz": 30.9, "highest_NQR_line_MHz": 16.0}}}, "structure": {"cell": {"a": 8.137, "b": 12.446, "c": 5.394, "beta": 115.27}, "sites": [["Sc", "8f", 0.1189, 0.1783, 0.0786], ["Sc", "8f", 0.2113, 0.4307, 0.3189], ["Ni", "4e", 0, 0.0026, 0.25], ["Ga", "4e", 0, 0.6296, 0.25]], "relaxed_in": "r²SCAN", "starting_structure": "a calculated one from the Alexandria database"}, "ground_state": {"method": "r²SCAN", "program": "our DFT code", "energy_above_hull_meV_per_atom": 99, "magnetic_order": "ferromagnetic", "kind_of_order_is_decided_in_this_method": false}, "notes_on_the_results": {"notes": ["By Löwdin's projections, Ga's p orbital along the axis of Vzz holds 0.98 electrons, and the two across it 1.06 each on average. These counts move charge from anions to cations, so they compare only between sites with like neighbours, and to about 0.03 electron. In our tests an imbalance of under 0.2 electron followed the gradient poorly.", "At Sc1, Sc2 and Ni, a coarser mesh of k-points may change the gradient by up to a quarter, or by 0.04 × 10²¹ V/m² where it is small.", "The remaining notes are on the crystal's structure and ground state.", "The magnetic order is undecided, since the lowest states are too close to rank with confidence. DFT often gives a metal weak moments that the real one lacks, so this one's may not be real."]}, "run_times": {"this_property": ["Our DFT code, r²SCAN single point with electric field gradients, 2 runs (12 atoms, spin-polarised): 34 s (360 k-points) and 71 s (768 k-points) on 16 vCPUs (AMD EPYC).", "Our DFT code, r²SCAN single point (12 atoms, 360 k-points, spin-polarised): 47 s on 16 vCPUs (AMD EPYC).", "Together these used 41 vCPU-minutes."]}}